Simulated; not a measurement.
{"formula": "InGaF4", "space_group": "C2/c", "property": "orbital make-up of the electronic states", "method": {"name": "r²SCAN, with Löwdin's projections of the states", "program": "our DFT code", "known_error": "In our tests on 61 crystals, our DFT code and VASP agreed within 0.05 eV on a centre and 1 point on a share nine times in ten, but another choice of orbitals often changes a share by 10 to 60% of itself, and typically moves a centre by 0.1 eV, or by 0.3 for an early metal's d and 0.7 for a metal's p."}, "notes": ["Our DFT code projects the states on free atoms' orbitals, made orthogonal by Löwdin's method, and our own script averages over energy, so counts and shares are approximate.", "A shell's centre is the mean energy of the middle 80% of its filled states, over all its element's atoms, and its marks are the means around their 10% and 90% points. Its count includes its share of the bonds, so a formally empty shell has one too.", "What a shell has below the lowest energy that is counted, as in the 2s bands of N, O and F, is left out, so its count can be short.", "Energies are from the valence-band top, and states are counted down to −12 eV, or −17 for In 5s and Ga 4s. A shell may have gaps between its marks, so its centre is a mean and needn't be a level. Weight in a distant band can pull a mark far out, and the centre too.", "The shares of the highest filled and the lowest empty state are means over any states that are degenerate with them. Those within 0.3 eV can differ, since a flatter band nearby can outweigh that state.", "The rest of the states lies in shells that aren't named, such as most elements' outer s, or in no orbital, as between the atoms.", "These states are calculated without spin–orbit coupling, which would split In 5p.", "The remaining notes are on the crystal's structure and ground state.", "The gap of a halide in r²SCAN is typically 25 to 35% too narrow, by our tests."], "values": {"filled_shells": {"In 5s": {"electrons_per_atom": 1.7, "centre_eV": -1.99, "lower_mark_eV": -6.3, "upper_mark_eV": -0.4}, "In 5p": {"electrons_per_atom": 0.5, "centre_eV": -4.3, "lower_mark_eV": -6.5, "upper_mark_eV": -1.1}, "Ga 4s": {"electrons_per_atom": 0.4, "centre_eV": -8.91, "lower_mark_eV": -9.7, "upper_mark_eV": -6.7}, "Ga 4p": {"electrons_per_atom": 0.6, "centre_eV": -6.73, "lower_mark_eV": -8.1, "upper_mark_eV": -4.8}, "F 2p": {"electrons_per_atom": 5.6, "centre_eV": -5.3, "lower_mark_eV": -7.5, "upper_mark_eV": -4.2}}, "shares_within_0.3_eV_of_the_valence_band_top_percent": {"In 5s": 83, "F 2p": 12, "In 5p": 3, "Ga 4p": 1, "the rest": 1}, "shares_within_0.3_eV_of_the_conduction_band_bottom_percent": {"In 5p": 50, "Ga 4s": 23, "F 2p": 8, "Ga 4p": 1, "the rest": 17}, "shares_of_the_highest_filled_state_percent": {"In 5s": 88, "F 2p": 11, "In 5p": 1, "the rest": 1}, "shares_of_the_lowest_empty_state_percent": {"In 5p": 52, "Ga 4s": 22, "F 2p": 7, "the rest": 18}}, "structure": {"cell": {"a": 13.333, "b": 5.036, "c": 5.349, "beta": 108.03}, "sites": [["In", "4e", 0, 0.2327, 0.25], ["Ga", "4c", 0.25, 0.25, 0], ["F", "8f", 0.1131, 0.3744, 0.9171], ["F", "8f", 0.2107, 0.0458, 0.6795]], "relaxed_in": "r²SCAN", "starting_structure": "a calculated one from the Open Quantum Materials Database"}, "ground_state": {"method": "r²SCAN", "program": "our DFT code", "energy_above_hull_meV_per_atom": 0, "magnetic_order": "none"}, "run_times": {"this_property": ["Our DFT code, r²SCAN single point with density of states (12 atoms, 180 k-points, 1,584-point k-mesh for the density of states): 28 s on 16 vCPUs (AMD EPYC)."]}}